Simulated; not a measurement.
{"formula": "EuRu4Sb12", "space_group": "Im-3", "property": "relaxed structure and ground state", "method": {"name": "RPBE", "program": "dft", "in_general": "The crystal is relaxed with density functional theory in a plane-wave PAW code, using RPBE, a GGA functional, with spin. DFT starts from a learned potential's guess (PET-MAD or PET-OMat) where that lies near the starting structure, and from the starting structure too where the guess goes far. A few collinear magnetic orders are tried wherever a moment survives, and the relaxation keeps the starting symmetry unless such an order lowers it. All this is at 0 K, for perfectly ordered crystals, without zero-point energy, spin–orbit coupling, a Hubbard U or long-range dispersion forces."}, "notes": ["Eu's 4f electrons are in the valence. Functionals often place such levels poorly, and we haven't tested RPBE on them."], "caution": "Some of these results are doubtful; see the notes after them.", "values": {"volume_Å3_per_atom": 24.92, "density_g_per_cm3": 7.91, "formation_energy_eV_per_atom": -0.28, "band_gap_eV": 0.0, "magnetic_order": "ferromagnetic", "net_spin_moment_μB_per_formula_unit": 6.44, "largest_atomic_spin_moment_μB": 6.83}, "structure": {"cell": {"a": 9.463}, "sites": [["Eu", "2a", 0, 0, 0], ["Ru", "8c", 0.25, 0.25, 0.25], ["Sb", "24g", 0, 0.1585, 0.3414]], "relaxed_in": "RPBE", "starting_structure": "a calculated one from the Materials Project", "before_relaxation": {"space_group": "Im-3", "cell": {"a": 9.341}, "sites": [["Eu", "2a", 0, 0, 0], ["Ru", "8c", 0.25, 0.25, 0.25], ["Sb", "24g", 0, 0.1584, 0.3419]]}}, "notes_on_the_results": {"notes": ["Relaxed EuRu₄Sb₁₂: space group Im-3, 17 atoms in the primitive cell, 24.92 Å³ per atom, 7.91 g/cm³", "Neighbours: Eu has 12 Sb at 3.56 Å [distorted icosahedron]. Ru has 6 Sb at 2.66 Å [octahedron, angles 84 to 96°]. Sb has 2 Ru at 2.66 Å (125° apart), 2 Sb at 3.00 Å and 1 Eu at 3.56 Å.", "Formation energy: −0.280 eV per atom, from hcp Eu (space group P6_3/mmc, ferromagnetic in RPBE; RPBE puts this form 24 meV per atom lower than bcc Eu), hcp Ru (space group P6_3/mmc) and rhombohedral Sb (space group R-3m).", "Magnetism: undecided, since the lowest states are too close to rank with confidence. One has opposed spins and no net moment, and the results here are for another, which is ferromagnetic, with a net moment of 6.44 μB per formula unit (μ₀M = 0.177 T). The moments within atomic spheres, whose radii are about 0.4 of each atom's shortest bond and so grow with it, are Eu 6.83, Ru −0.06 μB.", "This is the lowest state found from three collinear starts. On the structure relaxed from parallel spins, rougher runs with fewer k-points give the states these energies in meV per Eu, by the share of Eu–Eu pairs that are opposed: parallel, 0; all at 8.20 Å, +2.5; half at 8.20 Å, +4.8. With the full k-points, and relaxed only where that promised a gain, the best other state lies 2.8 meV per Eu higher.", "Band gap (RPBE): none, so it is a metal. The density of states at the Fermi level, averaged over about 0.1 eV, is 0.68 per eV per atom. Its spin polarisation is 23%, in favour of the majority spin."]}, "run_times": {"this_calculation": ["RPBE single point, 5 runs (17 atoms, spin-polarised): from 11 s (3×3×3 k-mesh) to 21 s (6×6×6 k-mesh) on 4 vCPUs, summing to 68 s.", "RPBE single point, 3 runs (34 atoms, spin-polarised): from 12 s (54 k-points, light settings) to 35 s (108 k-points) on 16 vCPUs (AMD EPYC), summing to 80 s.", "RPBE relaxation (17 atoms, 5×5×5 k-mesh, spin-polarised, 5 steps): 16 s on 16 vCPUs (Intel Xeon).", "RPBE single point with band energies (17 atoms, 6×6×6 k-mesh, bands at 35 k-points, spin-polarised): 13 s on 16 vCPUs (AMD EPYC).", "Together these used 34 vCPU-minutes."]}}